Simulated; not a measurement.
{"material": "amorphous Hf₈₀Zr₂₀ oxide", "family": "amorphous high-κ oxides", "design": {"base": "Hf", "second": "Zr", "second_percent": 20, "third": null, "third_percent": 0, "fourth": null, "fourth_percent": 0, "nitrogen": 0}, "nominal_atomic_percent": {"Hf": 26.67, "O": 66.67, "Zr": 6.67}, "method": "One cell of this glass, which learned potentials quenched from the melt and DFT then relaxed. One cell's values scatter about the glass's. Springs kept the hot anions from pairing. So fast a quench leaves more disorder than a real glass has, and the composition may really crystallise or unmix. VASP then calculated the cells in r²SCAN+rVV10 at one k-point, without spin. A cell counts as relaxed if no force is over 0.15 eV/Å. A learned potential proposes how the ions follow a strain or a field, and directions in which it slides are pinned. That can leave one cell's modulus a fifth too high. The moduli are Voigt's averages, an upper bound. Neighbours are counted within 1.32 times the cation's usual distance to its three nearest anions, and their means are over the cations. The mean bond length averages each kind of bond's median. The formation energy is from the elements' crystals and molecules, whose runs had their own cutoff and k-meshes, with no correction. The electrons' responses are plain r²SCAN's. The spectrum is of independent electrons on a finer mesh, with the empty bands raised by HSE06's shift. Tauc's line is fitted where α is 30,000 to 200,000 per cm, and no gap is given where it ends well below the cells' lowest transitions. The index is at 633 nm, from ε∞ in a finite field, with that spectrum's dispersion.", "check_against_measurements": {"summary": "Against measurements on dense films and bulk glasses of oxides and oxynitrides, this method's mean error, and its root-mean-square error in a change, were: density 1% low and 5% (45 cases); Young's modulus 18% low and 21% (29 cases); index 1% high and 3% (34 cases); dielectric constant κ 3% low and 37% (76 cases); Tauc gap 13% low and 23% (31 cases, and 1 with no value). Over amorphous materials of all sorts, they were 1% high and 2% for 50 bond lengths, and 1% high and 13% for 53 coordination numbers. No formation energy or thermal conductivity was compared.", "properties": {"density": {"bar": "met", "least_change_taken_as_resolved": "12%"}, "Young's modulus": {"bar": "missed, with an error in a change of 21% (23% among films), against a bar of 11% and 64% for predicting no change", "least_change_taken_as_resolved": "26%"}, "refractive index": {"bar": "missed, with an error in a change of 4.1% among films, against a bar of 3.5% and 19% for predicting no change", "least_change_taken_as_resolved": "7%"}, "dielectric constant κ": {"bar": "missed, with an error in a change of 37% (45% among films), against a bar of 15% and 90% for predicting no change", "least_change_taken_as_resolved": "57%"}, "Tauc gap": {"bar": "missed, with an error in a change of 23%, against a bar of 9% and 39% for predicting no change", "least_change_taken_as_resolved": "26%"}, "mean bond length": {"bar": "missed, with an error in a change of 2.7% among films, against a bar of 2% and 22% for predicting no change", "least_change_taken_as_resolved": "4%"}, "mean coordination number": {"bar": "missed, with an error in a change of 13% (15% among films), against a bar of 10% and 69% for predicting no change", "least_change_taken_as_resolved": "17%"}}}, "atoms_in_the_cell": {"Hf": 27, "O": 68, "Zr": 7}, "density_g_per_cm3": 8.763, "youngs_modulus_gpa": 163.475, "mean_coordination": 6.471, "mean_bond_length_angstrom": 2.118, "formation_energy_ev_per_atom": -3.712, "bulk_modulus_gpa": 149.82, "shear_modulus_gpa": 62.01, "failures": [], "structure_from_the_learned_potential": {"cubic_cell_side_angstrom": 10.772, "positions_angstrom": {"Hf": [[3.354, 10.253, 9.456], [2.037, 8.462, 1.496], [7.698, 1.342, 1.707], [2.211, 5.665, 3.41], [9.422, 0.472, 4.376], [9.112, 9.27, 1.687], [6.486, 1.792, 4.662], [1.04, 3.018, 5.12], [5.33, 7.696, 4.215], [0.763, 3.792, 0.217], [9.815, 5.856, 2.717], [0.57, 8.802, 4.433], [6.103, 6.898, 8.682], [0.398, 10.004, 7.731], [2.961, 8.045, 6.636], [1.217, 0.706, 2.098], [7.763, 5.0, 6.008], [5.023, 7.295, 0.948], [3.683, 2.847, 3.131], [4.357, 5.283, 6.245], [7.145, 10.148, 9.919], [5.84, 10.001, 6.669], [3.029, 0.002, 4.912], [2.555, 2.343, 7.955], [8.828, 2.079, 7.204], [8.582, 8.536, 6.474], [4.699, 0.005, 1.648]], "O": [[4.177, 1.339, 8.663], [1.255, 3.759, 7.057], [4.799, 8.934, 2.396], [4.218, 2.285, 1.219], [3.385, 8.318, 10.652], [6.244, 8.128, 10.355], [4.854, 7.188, 7.004], [1.775, 0.5, 8.631], [4.475, 6.226, 9.681], [10.134, 1.986, 5.553], [0.493, 4.791, 1.98], [0.507, 4.976, 4.665], [6.644, 0.554, 8.1], [7.843, 1.134, 10.517], [6.018, 0.891, 2.878], [3.472, 6.76, 4.827], [2.609, 6.097, 7.395], [9.32, 9.033, 3.781], [7.015, 2.967, 6.246], [7.784, 0.386, 5.744], [0.664, 0.202, 4.081], [5.444, 5.285, 1.088], [1.987, 8.655, 8.442], [10.074, 9.803, 5.959], [0.283, 6.165, 8.747], [0.865, 7.604, 0.005], [5.683, 3.641, 9.798], [5.57, 3.382, 3.77], [9.397, 4.15, 6.823], [0.951, 7.409, 5.901], [3.217, 6.903, 2.103], [8.384, 5.121, 1.5], [9.861, 8.491, 8.143], [6.335, 6.976, 2.613], [1.591, 2.519, 3.269], [8.94, 9.165, 10.373], [7.129, 8.746, 7.94], [3.157, 4.406, 2.105], [4.188, 3.511, 7.262], [9.802, 4.059, 10.202], [4.312, 9.498, 7.87], [8.98, 6.638, 6.313], [6.791, 8.617, 5.339], [9.887, 0.723, 8.093], [2.31, 9.222, 3.514], [7.92, 6.12, 9.531], [8.209, 2.044, 3.699], [6.293, 5.227, 7.412], [7.831, 2.997, 8.672], [2.26, 5.256, 10.708], [8.36, 5.16, 4.044], [5.15, 10.558, 10.492], [4.96, 0.811, 5.621], [2.379, 3.085, 9.792], [5.909, 5.744, 4.868], [3.082, 4.209, 4.74], [7.241, 10.054, 1.369], [9.493, 0.533, 2.28], [7.026, 3.186, 1.345], [1.8, 9.733, 6.128], [0.582, 1.945, 0.791], [4.281, 9.197, 5.331], [0.715, 7.19, 3.106], [2.361, 1.639, 5.936], [2.672, 10.501, 0.864], [9.411, 7.323, 1.345], [0.366, 9.626, 1.674], [3.332, 0.784, 3.093]], "Zr": [[7.822, 4.148, 10.402], [2.315, 6.774, 9.473], [6.723, 4.871, 2.693], [5.813, 2.532, 8.17], [4.016, 4.04, 0.142], [0.298, 5.606, 6.82], [9.713, 7.298, 9.948]]}}, "structure_relaxed_by_dft": {"cubic_cell_side_angstrom": 10.744, "positions_angstrom": {"Hf": [[3.352, 10.228, 9.421], [2.056, 8.444, 1.503], [7.694, 1.338, 1.7], [2.203, 5.647, 3.386], [9.398, 0.456, 4.381], [9.091, 9.236, 1.684], [6.471, 1.77, 4.652], [1.014, 3.011, 5.108], [5.301, 7.669, 4.202], [0.746, 3.798, 0.196], [9.802, 5.818, 2.744], [0.574, 8.775, 4.413], [6.081, 6.907, 8.634], [0.399, 9.963, 7.722], [2.962, 8.025, 6.616], [1.193, 0.713, 2.088], [7.734, 4.987, 6.005], [5.027, 7.28, 0.937], [3.675, 2.828, 3.139], [4.321, 5.257, 6.217], [7.137, 10.129, 9.878], [5.833, 9.967, 6.624], [3.012, 0.0, 4.893], [2.551, 2.336, 7.918], [8.814, 2.095, 7.23], [8.567, 8.525, 6.441], [4.683, 0.022, 1.624]], "O": [[4.171, 1.328, 8.625], [1.249, 3.751, 7.035], [4.772, 8.919, 2.373], [4.188, 2.258, 1.214], [3.393, 8.301, 10.628], [6.228, 8.131, 10.311], [4.855, 7.178, 6.951], [1.778, 0.497, 8.587], [4.467, 6.229, 9.64], [10.089, 1.973, 5.555], [0.517, 4.785, 1.969], [0.473, 4.967, 4.633], [6.662, 0.572, 8.061], [7.854, 1.129, 10.486], [5.985, 0.912, 2.866], [3.446, 6.744, 4.811], [2.621, 6.077, 7.369], [9.287, 9.003, 3.798], [7.034, 2.942, 6.232], [7.722, 0.301, 5.686], [0.678, 0.201, 4.078], [5.469, 5.272, 1.05], [1.987, 8.629, 8.425], [10.064, 9.793, 5.953], [0.302, 6.145, 8.735], [0.873, 7.599, 0.014], [5.65, 3.619, 9.774], [5.545, 3.372, 3.795], [9.384, 4.142, 6.821], [0.936, 7.396, 5.895], [3.233, 6.877, 2.1], [8.369, 5.104, 1.529], [9.832, 8.452, 8.122], [6.325, 6.965, 2.603], [1.572, 2.519, 3.251], [8.93, 9.139, 10.361], [7.117, 8.745, 7.907], [3.189, 4.396, 2.108], [4.174, 3.492, 7.218], [9.753, 4.125, 10.186], [4.316, 9.458, 7.848], [8.945, 6.616, 6.303], [6.769, 8.553, 5.32], [9.869, 0.717, 8.091], [2.323, 9.182, 3.518], [7.872, 6.127, 9.505], [8.196, 2.029, 3.693], [6.255, 5.2, 7.398], [7.811, 3.025, 8.67], [2.26, 5.247, 10.698], [8.334, 5.127, 4.054], [5.145, 10.543, 10.445], [4.93, 0.82, 5.607], [2.361, 3.085, 9.75], [5.891, 5.724, 4.851], [3.049, 4.195, 4.727], [7.212, 10.042, 1.372], [9.49, 0.519, 2.279], [7.005, 3.176, 1.364], [1.8, 9.705, 6.119], [0.555, 1.955, 0.775], [4.279, 9.176, 5.306], [0.723, 7.167, 3.097], [2.343, 1.638, 5.908], [2.649, 10.483, 0.846], [9.395, 7.291, 1.359], [0.371, 9.574, 1.726], [3.304, 0.777, 3.077]], "Zr": [[7.752, 4.172, 10.39], [2.32, 6.758, 9.455], [6.698, 4.862, 2.703], [5.8, 2.529, 8.138], [3.997, 4.02, 0.149], [0.284, 5.6, 6.804], [9.694, 7.255, 9.94]]}}, "run_times": ["melt and quench on the learned potential PET-MAD-S 1.6 (with VASP's single points, to correct its pressure), 6 runs (99 to 102 atoms): 3,767 to 12,728 s each on 4 vCPUs (AMD EPYC, Intel Xeon).", "r²SCAN+rVV10 relaxation in VASP, 6 runs (99 to 102 atoms): 471 to 1,698 s each on 16 vCPUs (AMD EPYC, Intel Xeon).", "r²SCAN response to a field in VASP, 4 runs (99 to 102 atoms): 890 to 2,166 s each on 16 vCPUs (AMD EPYC, Intel Xeon).", "r²SCAN+rVV10 force constants in VASP, 4 runs (99 to 102 atoms): 552 to 1,102 s each on 16 vCPUs (AMD EPYC).", "r²SCAN+rVV10 elastic constants in VASP, 6 runs (99 to 102 atoms): 890 to 1,618 s each on 16 vCPUs (AMD EPYC).", "HSE06 levels in VASP, 4 runs (99 to 102 atoms): 290 to 377 s each on 16 vCPUs (AMD EPYC).", "r²SCAN optical spectrum in VASP, 4 runs (99 to 102 atoms): 719 to 935 s each on 16 vCPUs (AMD EPYC)."]}